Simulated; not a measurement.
{"formula": "Mg2MnSe3", "space_group": "Imm2", "property": "lattice thermal conductivity", "of": {"temperature_K": 600}, "method": {"name": "the phonons' Boltzmann equation with three-phonon, four-phonon and isotope scattering but none by spins, and wave-like tunnelling between branches, on forces from r²SCAN+rVV10", "program": "The DFT code, phono3py 4.13 and FourPhonon 1.3, with our own scripts for the force constants", "known_error": "In our tests near 300 K, some in PBEsol, crystals that were too anharmonic for this method or had imaginary modes came out at 0.3 to 4 times the measured value."}, "notes": ["The crystal is taken as perfectly ordered, and any mixing of its elements on one kind of site, as in a solid solution, would usually lower the conductivity, and greatly if their masses differ widely.", "An element's sites are numbered in the order in which the structure lists them.", "Wavevectors q are in the reciprocal axes of the conventional cell. After ≡ comes the shortest equivalent one.", "The remaining notes are on the crystal's structure and ground state.", "Without a U, the gap in r²SCAN+rVV10 of a compound with moments on an open d shell can be several times too narrow.", "r²SCAN+rVV10 can choose the wrong magnetic order, or give one to a crystal that really has none."], "caution": "Some of these results are doubtful; see the notes after them.", "structure": {"cell": {"a": 4.164, "b": 12.519, "c": 5.9}, "sites": [["Mg", "4d", 0, 0.3338, 0], ["Mn", "2a", 0, 0, -0.0005], ["Se", "2b", 0, 0.5, 0.2555], ["Se", "4d", 0, 0.1653, 0.2475]], "relaxed_in": "r²SCAN+rVV10", "starting_structure": "a calculated one from the Alexandria database"}, "values": {"conductivity_W_per_m_K": null}, "ground_state": {"method": "r²SCAN+rVV10", "program": "dft", "energy_above_hull_meV_per_atom": 32, "magnetic_order": "antiferromagnetic"}, "notes_on_the_results": {"notes": ["The conductivity isn't settled, since in displacements as large as thermal motion's at 600 K the cubic forces are 31.5% of the harmonic ones, and we trust force constants of the lattice at rest only up to 30%. Its phonons' widths are on average 2.9% of their frequencies. The fitted force constants give no imaginary phonon.", "The solution itself came to 6.09 W/(m K), as a mean over directions. That and the figures below may be far off, and count as no values. In our tests, crystals that were too anharmonic mostly came out at 0.4 to 0.9 times their measured conductivities, but CuI at 4 times. The force constants were fitted to the forces in 118 randomly displaced supercells, with Born charges found by perturbation theory with PBEsol+U, on the crystal as relaxed in that, with a U of 3.9 eV on Mn.", "By direction, the solution came to 6.35 W/(m K) along a, 5.89 along b and 6.04 along c.", "The forces are those of the antiferromagnetic state that was calculated, at 0 K. Its spins then have less symmetry than the crystal, so the fit averages the force constants over their domains, and misses the harmonic forces by 0.8%. Heat that the spins carry is left out, and so is their scattering of phonons. That scattering would lower the lattice's part, above all where the spins are disordered. In our test at 300 K, MnF₂, MnO and MnTe, and NiO and Fe₂O₃ with a U, came out at 0.7 to 1.4 times their measured conductivities, but Cr₂O₃ at 3.4 times.", "The heat capacity is 1.58 MJ/(m³ K). In displacements as large as classical thermal motion's, the cubic forces are 31% of the harmonic ones. The strongest bonds set that figure, which says little of a loosely held atom. Over all the modes, most of which carry little heat, the phonons' widths are on average 2.9% of their frequencies, and would be 1.2% without four-phonon scattering. Four-phonon collisions make 30% of the scattering of those that carry the heat.", "Half of the heat is carried by phonons below 39 cm⁻¹, and nine tenths below 94, in a spectrum that reaches 328 and whose widest gap runs from 226 to 270. Half is carried by free paths of over 65 nm, in modes that hold 1.1% of the heat capacity. Half is carried by phonons that are faster than 2.3 km/s, and half by those that live longer than 26 ps. These medians follow whichever modes still carry the heat, so more scattering can raise them.", "By frequency, in steps of 20 cm⁻¹ from zero, the shares of the heat are 12, 39, 22, 11, 8 and 4%, with 4% above 120. By branch, counted from the lowest at each wavevector, the first 6 carry 24, 29, 25, 5, 5 and 4%, and the other 12 together 9%.", "These are the 8 modes with the largest shares of the heat on this mesh of 2,210 wavevectors, each with its number of equivalent wavevectors, its frequency, speed and lifetime, and their joint share: branch 3 at q = (1/17, 1/5, 1/13), ×8, 37 cm⁻¹, 4.4 km/s, 65 ps, 3.0%; branch 3 at q = (0, 1/5, 1/13), ×4, 34 cm⁻¹, 4.8 km/s, 81 ps, 2.6%; branch 3 at q = (0, 1/5, 0), ×2, 24 cm⁻¹, 4.5 km/s, 140 ps, 2.5%; branch 3 at q = (1/17, 0, 1/13), ×4, 32 cm⁻¹, 4.8 km/s, 83 ps, 2.4%; branch 3 at q = (0, 0, 1/13), ×2, 18 cm⁻¹, 4.2 km/s, 150 ps, 1.8%; branch 3 at q = (1/17, 1/5, 0), ×4, 30 cm⁻¹, 4.1 km/s, 76 ps, 1.8%; branch 3 at q = (1/17, 0, 0), ×2, 22 cm⁻¹, 4.5 km/s, 120 ps, 1.8%; branch 2 at q = (1/17, 1/5, 1/13), ×8, 23 cm⁻¹, 2.7 km/s, 79 ps, 1.4%. The modes nearest Γ also stand for the longer waves that the mesh misses, so their shares, and those of the lowest frequencies, depend on the mesh. The four-phonon rates are sampled at random, so the lifetime and share of a mode that is scattered mostly that way can be far off.", "It would be 47% higher without four-phonon scattering, 1% higher with one isotope of each element, and 1% lower by relaxation times, which treat every collision as resisting the flow. Tunnelling between modes gives 3% of it, or 0.18 W/(m K), which is left out of the shares of the heat above. Our own correction for the longest sound waves, which phono3py's mesh samples poorly, gives 10% of the conductivity. In grains of 100 nm, whose walls scatter every phonon, it is 3.58 W/(m K), or 59% as much. That includes 0.17 W/(m K) of tunnelling, which was calculated again with the walls' scattering added to the modes' widths. Of the heat in those grains, tunnelling aside, half is carried below 53 cm⁻¹ and nine tenths below 107, and the lowest three branches carry 64%. With tunnelling, the conductivity within such a grain is 3.92 W/(m K) along a, 3.37 along b and 3.47 along c.", "By the fitted force constants, the lowest optical mode at Γ is 65 cm⁻¹, moving the atoms mostly along a, with 63% of its kinetic energy on Se (33% on Se1 and 30% on Se2) and 28% on Mn; and the lowest mode of the waves that double the cell, at the zone-boundary point q = (0, 0, 1) ≡ (0, 1, 0), is 39 cm⁻¹, moving the atoms mostly along a, with 62% of its kinetic energy on Se (45% on Se1 and 18% on Se2) and 33% on Mn. Under 40 cm⁻¹ the fit can be off by tens of cm⁻¹, and can hide a weak instability. A mode can be low because its atoms are heavy, so these shares needn't show which atom is held most loosely.", "A separate calculation of its harmonic spectrum, by frozen waves, found no imaginary mode at its own wavevectors."]}, "run_times": {"this_property": ["Drawing of randomly displaced supercells: 1 s on 4 vCPUs (AMD EPYC).", "r²SCAN+rVV10 single point, 122 runs (spin-polarised): from 11 s (36 atoms, 6 k-points) to 59 s (60 atoms, 12 k-points) on 16 vCPUs, summing to 61 min.", "PBEsol+U single point (12 atoms, 36 k-points, spin-polarised): 17 s on 4 vCPUs (AMD EPYC).", "PBEsol+U single point (12 atoms, 135 k-points, spin-polarised): 9 s on 16 vCPUs (AMD EPYC).", "PBEsol+U relaxation (12 atoms, 36 k-points, spin-polarised, 4 steps): 10 s on 16 vCPUs (AMD EPYC).", "PBEsol+U single point with band energies, 4 runs (12 atoms, 135 k-points, spin-polarised): from 15 s (bands at 15 k-points) to 26 s (bands at 87 k-points) on 16 vCPUs (AMD EPYC), summing to 78 s.", "PBEsol+U DFPT permittivity and Born charges with their ground state (12 atoms, 50 k-points, further k-points of its own for the field's response, spin-polarised): 63 s on 16 vCPUs (AMD EPYC).", "phono3py and FourPhonon, phonon Boltzmann transport with three-phonon scattering and randomly sampled four-phonon processes, after a fit of force constants to given forces (6 atoms, 2,210 three-phonon q-points): 6.2 min on 16 vCPUs (AMD EPYC).", "Together these used 19 vCPU-hours."]}}